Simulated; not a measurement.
{"formula": "Cs2KAu3Bi2", "space_group": "R-3m", "property": "spin–orbit splittings at the band edges", "method": {"name": "r²SCAN with spin–orbit coupling", "program": "dft", "known_error": "In our tests on 11 semiconductors with no atom heavier than tellurium, r²SCAN's split-off energies were typically 5% under the measured ones (in Carrier and Wei, arXiv:cond-mat/0403409), while its gaps are usually too narrow, and its spin splittings have had only one test against measurement (Sakano et al., arXiv:1205.3005)."}, "notes": ["The bands, and so the gap, were made self-consistent with spin–orbit coupling, with no atom moved.", "The crystal has an inversion, which with time reversal keeps every level twofold, so no band's spins are split.", "Coordinates of k are in the reciprocal axes of the conventional cell.", "The remaining notes are on the crystal's structure and ground state.", "Without spin–orbit coupling, the gap in r²SCAN+rVV10 of a compound of Pb, Bi or Po can be far wider than the real one, as it is in PbTe and Bi₂Te₃.", "With spin–orbit coupling a gap in r²SCAN+rVV10 is usually too narrow, so it needn't be nearer the real one than the gap without."], "structure": {"cell": {"a": 6.628, "c": 22.49}, "sites": [["Cs", "6c", 0, 0, 0.4196], ["K", "3a", 0, 0, 0], ["Au", "9d", 0.5, 0, 0.5], ["Bi", "6c", 0, 0, 0.2545]], "relaxed_in": "r²SCAN+rVV10", "starting_structure": "a calculated one from the Open Quantum Materials Database"}, "values": {"r²SCAN_gap_without_the_coupling_eV": 1.29, "r²SCAN_gap_with_the_coupling_eV": 1.1, "valence_top_at": "near k = (0.22, 0.39, 1)", "conduction_bottom_at": "zone-boundary point k = (0, 0, 1.5)", "valence_spin_splitting_meV": 0, "valence_spin_splitting_coefficient_α_eV_Å": 0, "conduction_spin_splitting_meV": 0, "conduction_spin_splitting_coefficient_α_eV_Å": 0}, "ground_state": {"method": "r²SCAN+rVV10", "program": "dft", "energy_above_hull_meV_per_atom": 58, "magnetic_order": "none"}, "notes_on_the_results": {"notes": ["Without the coupling, neither edge is a threefold level that lies clear of the other bands, so no split-off energy is given."]}, "run_times": {"this_property": ["r²SCAN single point, 2 runs (8 atoms): 8 s (36 k-points) and 19 s (196 k-points) on 4 vCPUs (Intel Xeon).", "r²SCAN single point with band energies, 3 runs (8 atoms, 36 k-points): from 14 s (bands at 40 k-points) to 20 s (bands at 30 k-points) on 4 vCPUs (Intel Xeon), summing to 51 s.", "r²SCAN+SOC single point with band energies (8 atoms, 36 k-points, with a search for the band edges over many further k-points): 5 s on 16 vCPUs (AMD EPYC).", "Together these used 6.5 vCPU-minutes."]}}